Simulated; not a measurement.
{"formula": "CaNi5Sb3", "space_group": "Cmcm", "property": "relaxed structure and formation energy", "method": {"name": "r²SCAN", "program": "dft", "known_error": "On compounds other than oxides and halides in our tests, it missed measured formation enthalpies by 0.06 eV per atom and volumes by 1.6% on average. Its competing phases and elements may have used any of our builds. Put on one zero, their energies agreed within 0.13 meV per atom in nine of ten, but about one magnetic run in fifty ended in another state."}, "notes": ["A learned potential took the relaxation's first steps, and DFT finished it. No distortion of lower symmetry was looked for, except any that an order of spins or orbitals brings, so the crystal may be unstable against one.", "The values with spin–orbit coupling rest on a further run, with no atom moved. All the others leave it out.", "The hull is built from a list of measured and predicted phases of these elements, in the same method. Most of those were relaxed by a learned potential and then loosely by DFT, which in a few left the potential's cell as it was.", "In our tests the cohesive energies of 22 transition metals missed by 0.4 eV per atom on average, and a compound carries its elements' errors in proportion.", "The states at the Fermi level are averaged over about 0.1 eV.", "A label such as Ni1 counts that element's sites, in the structure's order.", "The formation energy is relative to fcc Ca, ferromagnetic fcc Ni and rhombohedral Sb.", "Our list of phases has no other structure of this formula, so none was compared."], "values": {"formation_energy_eV_per_atom": -0.333, "energy_above_hull_meV_per_atom": 29, "cohesive_energy_eV_per_atom": 4.0, "band_gap_eV": 0.0, "states_at_fermi_level_per_eV_per_atom": 0.51, "unenhanced_sommerfeld_coefficient_mJ_per_K2_per_mol_of_atoms": 1.2, "density_g_per_cm3": 7.45, "volume_Å3_per_atom": 17.31, "magnetic_order": "none", "formation_energy_with_spin_orbit_eV_per_atom": -0.33, "band_gap_with_spin_orbit_eV": 0.0, "states_at_fermi_level_with_spin_orbit_per_eV_per_atom": 0.51, "dimensions_of_bonding": 3, "is_polar": false, "nearest_neighbours_Å": {"Ni–Sb": 2.44, "Ni–Ni": 2.52, "Ca–Sb": 3.26}, "neighbours": {"Ca": "7 Sb (4 at 3.26, 2 at 3.40 and 1 at 3.65 Å), 14 Ni at 3.44 to 3.89 Å and 2 Ca at 3.96 Å", "Ni1": "6 Ni (2 at 2.52 and 4 at 2.70 Å) and 4 Sb at 2.62 Å", "Ni2": "4 Sb (1 at 2.44, 1 at 2.48 and 2 at 2.54 Å), 5 Ni (1 at 2.52, 2 at 2.83 and 2 at 3.07 Å) and 2 Ca at 3.44 Å", "Ni3": "4 Sb (1 at 2.48, 2 at 2.49 and 1 at 2.54 Å), 5 Ni (1 at 2.64, 2 at 2.70 and 2 at 2.83 Å) and 3 Ca (1 at 3.74 and 2 at 3.76 Å) [1 more Ni at 3.68 Å]", "Sb1": "6 Ni (2 at 2.48 and 4 at 2.49 Å) and 3 Ca (2 at 3.40 and 1 at 3.65 Å) [2 more Ni at 3.33 Å]", "Sb2": "7 Ni at 2.44 to 2.62 Å and 2 Ca at 3.26 Å"}, "shortest_distances_of_other_pairs_Å": {"Sb–Sb": 3.42}, "lowest_mixture_of_other_formulas": [{"formula": "NiSb", "space_group": "P6_3/mmc", "share_of_atoms": 0.5, "formation_energy_eV_per_atom": -0.255, "structure_is_from": "the Materials Project"}, {"formula": "Ni", "share_of_atoms": 0.306}, {"formula": "Ca4Sb3", "space_group": "Pbam", "share_of_atoms": 0.194, "formation_energy_eV_per_atom": -1.208, "structure_is_by_analogy": true}], "energy_above_that_mixture_meV_per_atom": 29}, "structure": {"cell": {"a": 3.96, "b": 12.837, "c": 12.256}, "sites": [["Ca", "4c", 0, 0.1821, 0.25], ["Ni", "4a", 0, 0, 0], ["Ni", "8f", 0, 0.1854, 0.5675], ["Ni", "8f", 0, 0.455, 0.1425], ["Sb", "4c", 0, 0.8975, 0.25], ["Sb", "8f", 0, 0.3745, 0.5468]], "relaxed_in": "r²SCAN", "before_relaxation": {"source": "a calculated one from the Alexandria database", "space_group": "Cmcm", "cell": {"a": 4.014, "b": 13.014, "c": 12.232}, "sites": [["Ca", "4c", 0, 0.1923, 0.25], ["Ni", "4a", 0, 0, 0], ["Ni", "8f", 0, 0.1858, 0.5667], ["Ni", "8f", 0, 0.4537, 0.1415], ["Sb", "4c", 0, 0.9015, 0.25], ["Sb", "8f", 0, 0.3744, 0.5491]]}}, "notes_on_the_results": {"notes": ["No lower state came from starting with parallel or opposed spins."]}, "run_times": {"relaxation_and_ground_state": ["The learned potential PET-OMat, first guess at the structure, which DFT may not use (18 atoms): 8 s on 4 vCPUs (AMD EPYC).", "r²SCAN single point, 2 runs (18 atoms): 25 s (96 k-points, light settings) and 44 s (40 k-points, spin-polarised) on 4 vCPUs (Intel Xeon).", "r²SCAN single point, 12 runs (18 atoms): from 12 s to 34 s (both of those: 96 k-points, spin-polarised, light settings) on 16 vCPUs, summing to 4.1 min.", "r²SCAN relaxation (18 atoms, 180 k-points, 6 steps): 22 s on 16 vCPUs (AMD EPYC).", "r²SCAN single point with band energies (18 atoms, 180 k-points, bands at 150 k-points): 25 s on 16 vCPUs (AMD EPYC).", "r²SCAN single point with density of states (18 atoms, 96 k-points, 768-point k-mesh for the density of states): 16 s on 16 vCPUs (AMD EPYC).", "r²SCAN+SOC single point with density of states (18 atoms, 96 k-points, 768-point k-mesh for the density of states): 1.8 min on 16 vCPUs (Intel Xeon).", "Together these used 1.9 vCPU-hours."]}}